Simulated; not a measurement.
{"formula": "CdGa2S4", "space_group": "I-4", "property": "lattice thermal conductivity", "of": {"temperature_K": 300}, "method": {"name": "the phonons' Boltzmann equation with three-phonon, four-phonon and isotope scattering, and wave-like tunnelling between branches, on forces from r²SCAN", "program": "The DFT code, phono3py 4.13 and FourPhonon 1.3, with our own scripts for the force constants", "known_error": "In our test of r²SCAN near 300 K on 44 crystals that are bonded in three dimensions, it lay typically 13% above single crystals' measured values and 50% above polycrystals', and one in ten was off by a factor of 2."}, "notes": ["The conductivity is a mean over directions, for the perfect lattice as it is at 0 K, whether or not that survives to this temperature.", "The force constants were fitted to the forces in 206 randomly displaced supercells, with Born charges found by perturbation theory with r²SCAN.", "The strongest bonds set the cubic forces' share, which says little of a loosely held atom.", "The carriers' medians are weighted by the heat that each mode carries, and that of the free path needn't be the product of the other two. These medians follow whichever modes still carry the heat, so more scattering can raise them.", "Branches are counted from the lowest at each wavevector.", "The phonons' mesh has 1,694 wavevectors, and a listed mode's share of the heat is that of all its equivalent wavevectors together. The modes nearest Γ also stand for the longer waves that the mesh misses, so their shares, and those of the lowest frequencies, depend on the mesh.", "Tunnelling between branches is in the conductivity, and is left out of the shares of the heat and of the medians.", "The grains' walls are taken to scatter every phonon. The values by axis within one grain include tunnelling.", "An element's sites are numbered in the order in which the structure lists them.", "Wavevectors q are in the reciprocal axes of the conventional cell.", "The remaining notes are on the crystal's structure and ground state.", "The gap in r²SCAN is typically 20 to 30% too narrow, by our tests."], "caution": "The crystal's structure or ground state is in some doubt; see the notes after the results.", "structure": {"cell": {"a": 5.6, "c": 10.198}, "sites": [["Cd", "2a", 0, 0, 0], ["Ga", "2b", 0, 0, 0.5], ["Ga", "2c", 0, 0.5, 0.25], ["S", "8g", 0.2332, 0.2271, 0.6354]], "relaxed_in": "r²SCAN", "starting_structure": "a measured one from the Crystallography Open Database"}, "values": {"conductivity_W_per_m_K": 7.3, "conductivity_by_axis_W_per_m_K": {"a": 7.3, "b": 7.3, "c": 7.2}, "isotopically_pure_conductivity_W_per_m_K": 7.5, "conductivity_in_100_nm_grains_W_per_m_K": 3.3, "conductivity_by_axis_within_one_100_nm_grain_W_per_m_K": {"a": 3.3, "b": 3.3, "c": 3.4}, "frequency_below_which_heat_is_carried_in_100_nm_grains_cm-1": {"50%": 49, "90%": 95}, "percent_of_heat_by_the_lowest_three_branches_in_100_nm_grains": 85, "lattice_thermal_diffusivity_mm2_per_s": 4.5, "isochoric_heat_capacity_MJ_per_m3_K": 1.63, "heat_carriers": {"median_free_path_nm": 130, "median_speed_km_per_s": 2.3, "median_lifetime_ps": 43, "percent_of_heat_capacity_that_carries_half_the_heat": 0.68}, "frequency_below_which_heat_is_carried_cm-1": {"50%": 38, "90%": 67}, "percent_of_heat_by_frequency_cm-1": {"0 to 20": 17, "20 to 30": 18, "30 to 40": 17, "40 to 50": 18, "50 to 60": 14, "60 to 70": 8, "70 to 80": 2, "80 to 90": 1, "90 to 100": 2, "over 100": 4}, "percent_of_heat_by_branch": {"1": 32, "2": 32, "3": 29, "4": 1, "5": 1, "6": 3, "7 to 21": 3}, "modes_that_carry_the_most_heat": [{"branch": 3, "at": "q = (1/11, 0, 0)", "equivalent_wavevectors": 4, "frequency_cm-1": 21, "speed_km_per_s": 3.9, "lifetime_ps": 170, "percent_of_heat": 4.3}, {"branch": 1, "at": "q = (1/11, 0, 0)", "equivalent_wavevectors": 4, "frequency_cm-1": 13, "speed_km_per_s": 2.5, "lifetime_ps": 380, "percent_of_heat": 4.0}, {"branch": 3, "at": "q = (1/11, 0, 1/7)", "equivalent_wavevectors": 8, "frequency_cm-1": 32, "speed_km_per_s": 4.3, "lifetime_ps": 64, "percent_of_heat": 3.1}, {"branch": 2, "at": "q = (1/11, 0, 0)", "equivalent_wavevectors": 4, "frequency_cm-1": 15, "speed_km_per_s": 2.8, "lifetime_ps": 220, "percent_of_heat": 2.9}, {"branch": 3, "at": "q = (0, 0, 1/7)", "equivalent_wavevectors": 2, "frequency_cm-1": 18, "speed_km_per_s": 3.9, "lifetime_ps": 260, "percent_of_heat": 2.6}, {"branch": 1, "at": "q = (1/11, 0, 1/7)", "equivalent_wavevectors": 8, "frequency_cm-1": 13, "speed_km_per_s": 1.9, "lifetime_ps": 260, "percent_of_heat": 2.5}, {"branch": 2, "at": "q = (1/11, 0, 1/7)", "equivalent_wavevectors": 8, "frequency_cm-1": 21, "speed_km_per_s": 2.9, "lifetime_ps": 100, "percent_of_heat": 2.2}, {"branch": 3, "at": "q = (1/11, 1/11, 1/7)", "equivalent_wavevectors": 8, "frequency_cm-1": 42, "speed_km_per_s": 4.2, "lifetime_ps": 46, "percent_of_heat": 2.0}], "heat_capacity_weighted_anharmonic_linewidth_percent_of_frequency": 1.0, "cubic_forces_at_classical_thermal_displacements_percent_of_harmonic": 18, "four_phonon_percent_of_heat_carrying_phonons_scattering": 11, "tunnelling_percent_of_conductivity": 1}, "ground_state": {"method": "r²SCAN", "program": "dft", "energy_above_hull_meV_per_atom": 0, "magnetic_order": "none"}, "notes_on_the_results": {"notes": ["The conductivity would be 13% higher without four-phonon scattering, and 1% lower in the relaxation-time approximation.", "Our own correction for the longest sound waves, which phono3py's mesh samples poorly, gives 13% of the conductivity.", "By the fitted force constants, the lowest optical mode at Γ is 83 cm⁻¹, moving the atoms mostly along c, with 58% of its kinetic energy on Cd, 32% on Ga (28% on Ga1) and 11% on S; and the lowest mode of the waves that double the cell, at q = (1/2, 0, 1/2), is 44 cm⁻¹, with 49% of its kinetic energy on Cd, 28% on Ga (17% on Ga2 and 11% on Ga1) and 24% on S. A mode can be low because its atoms are heavy, so these shares needn't show which atom is held most loosely.", "A separate calculation of its harmonic spectrum, by frozen waves, found no imaginary mode at its own wavevectors.", "The remaining notes are on the crystal's structure and ground state.", "Learned potentials relaxed some other structures of this formula and put them higher, and DFT didn't calculate them, so one may still be lower."]}, "run_times": {"this_property": ["Drawing of randomly displaced supercells: 2 s on 4 vCPUs (AMD EPYC).", "r²SCAN single point, 34 runs: from 6 s to 17 s (both of those: 35 atoms, 12 k-points) on 16 vCPUs, summing to 6.2 min.", "r²SCAN single point, 176 runs: from 10 s (21 atoms, 12 k-points) to 28 s (35 atoms, 9 k-points) on 4 vCPUs (AMD EPYC), summing to 55 min.", "r²SCAN DFPT permittivity and Born charges with their ground state (7 atoms, 5×5×5 k-mesh, further k-points of its own for the field's response): 14 s on 16 vCPUs (AMD EPYC).", "phono3py and FourPhonon, phonon Boltzmann transport with three-phonon scattering and randomly sampled four-phonon processes, after a fit of force constants to given forces (7 atoms, 1,694 three-phonon q-points): 4.3 min on 16 vCPUs (AMD EPYC).", "Together these used 6.5 vCPU-hours."]}}